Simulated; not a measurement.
{"formula": "Li4SnS4", "space_group": "Pnma", "property": "relaxed structure and formation energy", "method": {"name": "r²SCAN", "program": "dft", "known_error": "On compounds other than oxides and halides in our tests, it missed measured formation enthalpies by 0.06 eV per atom and volumes by 1.6% on average. Its competing phases and elements may have used any of our builds. Put on one zero, their energies agreed within 0.13 meV per atom in nine of ten, but about one magnetic run in fifty ended in another state."}, "notes": ["A learned potential took the relaxation's first steps, and DFT finished it. No distortion of lower symmetry was looked for, except any that an order of spins or orbitals brings, so the crystal may be unstable against one.", "The values with spin–orbit coupling rest on a further run, with no atom moved. All the others leave it out.", "The hull is built from a list of measured and predicted phases of these elements, in the same method. Most of those were relaxed by a learned potential and then loosely by DFT, which in a few left the potential's cell as it was.", "A label such as Li1 counts that element's sites, in the structure's order.", "The formation energy is relative to bcc Li, grey Sn and orthorhombic S₈.", "The gap in r²SCAN is typically 20 to 30% too narrow, by our tests."], "values": {"formation_energy_eV_per_atom": -1.209, "energy_above_hull_meV_per_atom": 0, "cohesive_energy_eV_per_atom": 3.59, "band_gap_eV": 2.87, "gap_is_direct": true, "least_direct_gap_eV": 2.87, "density_g_per_cm3": 2.56, "volume_Å3_per_atom": 19.83, "magnetic_order": "none", "formation_energy_with_spin_orbit_eV_per_atom": -1.208, "band_gap_with_spin_orbit_eV": 2.86, "least_direct_gap_with_spin_orbit_eV": 2.86, "dimensions_of_bonding": 3, "is_polar": false, "nearest_neighbours_Å": {"Sn–S": 2.39, "Li–S": 2.41}, "neighbours": {"Li1": "6 S (4 at 2.66 and 2 at 2.85 Å) and 2 Li at 2.77 Å [LiS₆ octahedron]", "Li2 and Li3": "4 S at 2.41 to 2.56 Å [LiS₄, with angles of 94 to 122°]", "Sn": "4 S (3 at 2.39 and 1 at 2.42 Å) [SnS₄ tetrahedron, angles 105 to 114°]", "S1 and S2": "1 Sn at 2.39 to 2.42 Å and 5 Li at 2.43 to 2.85 Å", "S3": "1 Sn at 2.39 Å and 4 Li at 2.41 to 2.66 Å"}, "shortest_distances_of_other_pairs_Å": {"Li–Sn": 3.11}, "lowest_mixture_of_other_formulas": [{"formula": "Li2SnS3", "space_group": "Cc", "share_of_atoms": 0.667, "formation_energy_eV_per_atom": -1.052, "structure_is_by_analogy": true}, {"formula": "Li2S", "space_group": "Fm-3m", "share_of_atoms": 0.333, "formation_energy_eV_per_atom": -1.511, "structure_is_from": "the Materials Project"}], "energy_above_that_mixture_meV_per_atom": -4}, "measured": ["Measured: band gap 3.54 eV (orthorhombic).", "Measured: density 2.6 g/cm³ (orthorhombic, 100 K, X-ray density).", "Measured: density 2.552 g/cm³ (orthorhombic, X-ray density)."], "structure": {"cell": {"a": 14.254, "b": 7.89, "c": 6.349}, "sites": [["Li", "4a", 0, 0, 0], ["Li", "4c", 0.0911, 0.25, 0.3732], ["Li", "8d", 0.1775, 0.5041, 0.822], ["Sn", "4c", 0.4084, 0.25, 0.8578], ["S", "4c", 0.0692, 0.25, 0.7648], ["S", "4c", 0.418, 0.25, 0.2342], ["S", "8d", 0.1603, 0.0003, 0.2135]], "relaxed_in": "r²SCAN", "before_relaxation": {"source": "a calculated one from the Materials Project", "space_group": "Pnma", "cell": {"a": 14.22, "b": 7.873, "c": 6.336}, "sites": [["Li", "4a", 0, 0, 0], ["Li", "4c", 0.0902, 0.25, 0.3734], ["Li", "8d", 0.1778, 0.5046, 0.8215], ["Sn", "4c", 0.4086, 0.25, 0.8573], ["S", "4c", 0.0698, 0.25, 0.7644], ["S", "4c", 0.4179, 0.25, 0.2345], ["S", "8d", 0.16, 0.0008, 0.2128]]}}, "notes_on_the_results": {"notes": ["Through its 6 S, Li1 shares faces with 2 Li, edges with 4 Li and 2 Sn, and corners with 8 Li (Li–S–Li 127 to 166°) and 2 Sn. Through its 4 S, Li2 shares edges with 2 Li and 1 Sn, and corners with 10 Li (Li–S–Li 94 to 127°) and 2 Sn. Through its 4 S, Li3 shares a face with 1 Li, and corners with 11 Li (Li–S–Li 94 to 166°) and 4 Sn. Through its 4 S, Sn shares edges with 3 Li, and corners with 12 Li.", "The Li₂SnS₃ in the mixture lies 8 meV per atom below a measured form, which is in space group C2/c (COD 4002128).", "Learned potentials relaxed some other structures of this formula and put them higher, and DFT didn't calculate them, so one may still be lower. The nearest is in space group P-42_1c, and is estimated to lie about 35 meV per atom higher.", "The relaxed crystal is itself among the listed phases, one from the Materials Project, and the Materials Project or the COD lists a sample in its space group.", "No moments survive from a start with parallel spins.", "The band gap is direct, at Γ."]}, "run_times": {"relaxation_and_ground_state": ["The learned potential PET-MAD, first guess at the structure, which DFT may not use (36 atoms): 14 s on 4 vCPUs (Intel Xeon).", "r²SCAN single point, 2 runs (36 atoms): 15 s (60 k-points) and 16 s (18 k-points, spin-polarised) on 16 vCPUs (AMD EPYC).", "r²SCAN single point (36 atoms, 8 k-points): 9 s on 4 vCPUs (AMD EPYC).", "r²SCAN relaxation (36 atoms, 18 k-points, 5 steps): 17 s on 16 vCPUs (AMD EPYC).", "r²SCAN single point with band energies, 3 runs (36 atoms, 18 k-points): from 8 s (bands at 11 k-points) to 16 s (bands at 36 k-points) on 16 vCPUs (AMD EPYC), summing to 33 s.", "r²SCAN+SOC single point with band energies (36 atoms, 8 k-points, bands at 12 k-points): 23 s on 16 vCPUs (AMD EPYC).", "Together these used 29 vCPU-minutes."]}}